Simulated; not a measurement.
{"conductor": "Al (fcc)", "boundary": "Σ5 (210)[001] symmetric tilt boundary", "disorientation_deg": 36.9, "series": ["The resistance of grain boundaries in Al (fcc): symmetric tilt about [001]", "The resistance of grain boundaries in Al (fcc): symmetric tilt about [11-2]", "The resistance of grain boundaries in Al (fcc): the misorientation of the (310) twin, on other planes through [001]", "The resistance of the Σ5 (210)[001] symmetric tilt boundary in cubic conductors"], "method": "Landauer transmission at zero bias between two semi-infinite perfect crystals, from plane-wave PAW DFT in our DFT code, in r²SCAN, PBEsol and LAK (the meta-GGA of Lebeda, Aschebrock and Kümmel), all on one structure. The junction's potential comes from a slab of 57 atoms, with about 15 Å or more of each crystal, k-points that span 38 Å or more, a Gaussian smearing of 0.1 eV and no search for lower electronic states. The program then solved that slab again with Fermi–Dirac occupations at 300 K, on k-points that it chose for an error of 1% in the resistance (303 inequivalent ones in r²SCAN, where the table of runs counts the first run's). Each crystal's potential comes from a bulk run of its own. The plane waves fade out smoothly around 300 eV in r²SCAN, 300 eV in PBEsol and 570 eV in LAK. The conductance per area, G, is averaged over the electrons' energies at 300 K, with the atoms at rest, and is summed over 1,039 inequivalent k-points in r²SCAN, which the program refined. With G₁ and G₂ the perfect crystals' ballistic conductances, the specific resistance is 1/G − (1/G₁ + 1/G₂)/2, a formula that takes the arriving electrons' directions to be randomised. 1 fΩ m² is 10⁻¹⁵ Ω m².", "structure_found_by": "The clean boundary is flat, ordered and at 0 K. 1,592 trials on interatomic potentials, ranked by the learned potential PET-MAD, proposed its forms. r²SCAN relaxed the best in a periodic bicrystal, whose boundaries are about 15 Å apart, and this is the lowest that ended soundly, or the simplest that ties with it. It was then set between two perfect crystals at r²SCAN's lattice, which were held at the offset of that bicrystal's grains, and r²SCAN relaxed the 21 Å between them again, in a slab with about 7 Å or more of each.", "tests": "On 15 ordered grain boundaries in 11 conductors, 25 Å of each crystal in the slab changed the resistance by at most 0.5%. Relaxing a region about 10 Å thicker around each of those boundaries changed its resistance by at most 2%. As a second code, SIESTA with TBtrans repeated 200 of our smaller ordered boundaries in PBEsol, on the same structures and by the same formula. Of those, 95 had a guest, and 183 were drawn at random. It gave no result on 2 more. Our DFT code's whole resistance differed from SIESTA's by a median 1.3%, and by at most 20%.", "lab_check": "This method missed its lab check. As a share of what measured polycrystals show for each boundary crossed, which is itself uncertain by up to twofold, the median resistance of clean coincidence boundaries was about 90% in Al, 20% in Cu and 20% in Ni. Against less certain measurements it was about 50% in Au and 80% in Mo. Aluminium's coherent twin resisted 9 times as much as in its one measurement, in each of two programs. Earlier studies by this method missed too, as real boundaries in bulk metals resisted more than the calculated ones.", "results": {"r²SCAN": {"specific_resistance_fOhm_m2": 0.436, "conductance_per_fOhm_m2": 0.8745, "perfect_crystal's_ballistic_conductance_per_fOhm_m2": 1.41, "percent_of_channels_reflected": 38.1, "program's_estimate_of_the_k_sum's_error_in_the_conductance_percent": 0.6}, "PBEsol": {"specific_resistance_fOhm_m2": 0.385, "conductance_per_fOhm_m2": 0.9493, "perfect_crystal's_ballistic_conductance_per_fOhm_m2": 1.5, "percent_of_channels_reflected": 36.6, "program's_estimate_of_the_k_sum's_error_in_the_conductance_percent": 0.6}, "LAK": {"specific_resistance_fOhm_m2": 0.449, "conductance_per_fOhm_m2": 0.8541, "perfect_crystal's_ballistic_conductance_per_fOhm_m2": 1.38, "percent_of_channels_reflected": 38.3, "program's_estimate_of_the_k_sum's_error_in_the_conductance_percent": 0.5}}, "range_across_methods_as_percent_of_their_mean": 15.0, "resistivity_that_one_such_boundary_across_a_line_every_10_nm_would_add_uOhm_cm": {"r²SCAN": 4.36, "PBEsol": 3.85, "LAK": 4.49}, "copper_calculated_likewise": {"boundary": "Σ5 (210)[001] symmetric tilt boundary", "specific_resistance_fOhm_m2": {"r²SCAN": 0.142, "PBEsol": 0.14, "LAK": 0.146}, "this_boundary's_over_that": {"r²SCAN": 3.1, "PBEsol": 2.8, "LAK": 3.1}}, "the_boundary": {"about": "In r²SCAN, for the clean boundary in the periodic bicrystal. A bond joins atoms within 3.41 Å. An atom is disturbed if its neighbours lie, as a root mean square, over a tenth of the shortest bond from their places in either grain.", "lattice_constants_A": [3.995, 3.995, 3.995], "energy_J_m2": 0.65, "excess_volume_A3_per_A2": 0.49, "repeat's_area_A2": 17.8, "the_boundary's_plane_is": "a mirror", "disturbed_atoms_per_nm2": 28.0, "net_bonds_missing_per_nm2": 16.8, "shortest_distances_A": {"bicrystal": {"Al–Al": 2.54}, "bulk": {"Al–Al": 2.82}}}, "its_electrons": {"method": "r²SCAN", "percent_reflected_at_0.15_eV_below_the_Fermi_level_at_it_and_0.15_eV_above": [37, 38, 37]}, "structure": {"repeat_in_the_plane_A": [[3.9947, 0.0, 0.0], [-1.9973, 4.4662, 0.0]], "lower_crystal": {"fills_the_heights_below_A": 4.265, "vectors_A": [[-3.9947, 0.0, 0.0], [-1.9973, -4.4662, 0.0], [-1.9973, -1.7865, 0.8932]], "atoms_A": [["Al", 0.0, 0.0, 7.391]]}, "atoms_between_A": [["Al", 0.0, 0.888, 4.72], ["Al", 0.0, 3.566, 5.613], ["Al", 1.997, 1.773, 6.496], ["Al", 0.0, -0.013, 7.39], ["Al", 0.0, 2.668, 8.288], ["Al", 1.997, 0.875, 9.182], ["Al", 1.997, 3.558, 10.086], ["Al", 0.0, 1.793, 10.94], ["Al", 0.0, 4.446, 11.881], ["Al", 1.997, 2.68, 12.82], ["Al", 0.0, 0.883, 13.513], ["Al", 0.0, 3.538, 14.782], ["Al", 0.0, 0.883, 16.052], ["Al", 1.997, 2.68, 16.745], ["Al", 0.0, 4.446, 17.683], ["Al", 0.0, 1.793, 18.624], ["Al", 1.997, 3.558, 19.479], ["Al", 1.997, 0.875, 20.382], ["Al", 0.0, 2.668, 21.276], ["Al", 0.0, -0.013, 22.175], ["Al", 1.997, 1.773, 23.068], ["Al", 0.0, 3.566, 23.952], ["Al", 0.0, 0.888, 24.845]], "upper_crystal": {"fills_the_heights_above_A": 25.3, "vectors_A": [[3.9947, 0.0, 0.0], [1.9973, 4.4662, 0.0], [1.9973, 1.7865, 0.8932]], "atoms_A": [["Al", 0.0, 0.0, 22.173]]}}, "run_times": ["r²SCAN relaxation between two leads, in our DFT code (39 atoms): 9 s on 16 vCPUs (AMD EPYC).", "r²SCAN transmission in our DFT code (57 atoms): 226 s on 32 vCPUs (AMD EPYC).", "PBEsol transmission in our DFT code (57 atoms): 138 s on 32 vCPUs (AMD EPYC).", "LAK transmission in our DFT code (57 atoms): 406 s on 32 vCPUs (AMD EPYC)."]}